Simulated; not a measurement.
{"formula": "Sr2BiCrO6", "space_group": "C2/m", "property": "dielectric response", "method": {"name": "r²SCAN+U (U = 1 eV on Cr) finite displacements for the vibrations and the Born charges, by forces and Berry phases, and HSE06 perturbation theory for the electronic permittivity, at 0 K, in its magnetic order", "program": "dft", "known_error": "In our tests of this method on magnetic insulators in which HSE06 gave a value, most of them with a U, the electronic permittivity was typically 5% from the measured one (12 crystals, whose mean errors reached 10%), and the static one typically 7% (15, many measured at room temperature, whose mean errors reached 21%)."}, "notes": ["Perturbation theory here doesn't take r²SCAN with spin, so the electronic permittivity is HSE06's, on the same structure.", "The indices and the reflectance, at normal incidence, hold well below the gap and above the vibrations, and the polarisability is by Clausius and Mossotti's relation. A single permittivity is a mean over directions, and the single index and the reflectance follow from the mean electronic permittivity. The principal indices are listed lowest first, and the birefringence is their spread.", "Tensors have x along a and y in the plane of a and b, and a Born tensor is that of the atom at its site's listed position, with a row for each direction of the field. An element's sites are numbered in the structure's order.", "The listed frequencies are harmonic, at Γ and transverse, with each degenerate set given once. Stability away from Γ wasn't calculated.", "The values leave out spin–orbit coupling.", "The remaining notes are on the crystal's structure and ground state.", "In our tests on oxides, the gap in r²SCAN with a U missed measured ones by 0.5 eV on average, and was about as often too wide as too narrow.", "r²SCAN+U can choose the wrong magnetic order, or give one to a crystal that really has none."], "caution": "Some of these results are doubtful; see the notes after them.", "values": {"static_permittivity": 17.9, "electronic_permittivity": 4.74, "ionic_permittivity": 13.2, "refractive_index": 2.18, "principal_refractive_indices": [2.16, 2.179, 2.192], "birefringence": 0.031, "reflectance_below_the_gap": 0.137, "electronic_polarisability_Å3_per_formula_unit": 17.3, "static_permittivity_tensor": [[15.7, 0, 0.6], [0, 23.0, 0], [0.6, 0, 15.1]], "electronic_permittivity_tensor": [[4.75, 0, 0], [0, 4.67, 0], [0, 0, 4.8]], "born_charges_e": [{"site": "Sr", "mean": 2.5, "tensor": [[2.48, 0, -0.15], [0, 2.47, 0], [-0.03, 0, 2.55]]}, {"site": "Bi", "mean": 5.19, "tensor": [[5.07, 0, -0.49], [0, 5.18, 0], [0.39, 0, 5.33]]}, {"site": "Cr", "mean": 3.83, "tensor": [[3.91, 0, 0.93], [0, 3.82, 0], [-1.26, 0, 3.76]]}, {"site": "O1", "mean": -2.31, "tensor": [[-2.68, 0, -1.03], [0, -1.57, 0], [-0.78, 0, -2.68]]}, {"site": "O2", "mean": -2.35, "tensor": [[-2.14, 0.63, 0.47], [0.77, -2.7, -0.71], [0.62, -0.76, -2.21]]}], "infrared_active_frequencies_cm-1": [116, 145, 166, 193, 241, 248, 257, 262, 300, 318, 335, 363, 542, 553, 575], "permittivity_that_each_adds": [3.18, 0.84, 0.24, 0.4, 1.54, 1.83, 0.12, 1.76, 0.09, 0.22, 0.57, 0.79, 0.66, 0.51, 0.47], "other_optical_frequencies_cm-1": [83, 89, 143, 151, 158, 245, 348, 360, 407, 533, 535, 671], "highest_polar_longitudinal_frequency_cm-1": 699}, "structure": {"cell": {"a": 9.822, "b": 5.672, "c": 5.75, "beta": 125.5}, "sites": [["Sr", "4i", 0.2484, 0, 0.741], ["Bi", "2a", 0, 0, 0], ["Cr", "2d", 0, 0.5, 0.5], ["O", "4i", 0.2561, 0, 0.1807], ["O", "8j", 0.0419, 0.2553, 0.298]], "relaxed_in": "r²SCAN+U (U = 1 eV on Cr)", "starting_structure": "a calculated one from the Alexandria database"}, "ground_state": {"method": "r²SCAN+U", "program": "dft", "energy_above_hull_meV_per_atom": 83, "magnetic_order": "ferromagnetic"}, "notes_on_the_results": {"notes": ["Of the 13.2 that the ions add to the mean permittivity, 3.18 comes from the vibration at 116 cm⁻¹ (kinetic energy 53% Sr, 35% O and 11% Bi), 1.83 from that at 248 cm⁻¹ (60% O, 25% Bi and 15% Cr) and 1.76 from that at 262 cm⁻¹ (67% O, 19% Bi and 12% Cr). The polar vibrations' mean frequency, weighted by what each adds and taken over inverse squares, is 183 cm⁻¹.", "The lowest optical vibration's kinetic energy is 68% O and 32% Sr, and the highest one's 100% O.", "Where the gap without exact exchange is narrow or closed, as it is here, HSE06's electronic permittivity can be far off.", "The structure's symmetry forbids piezoelectricity.", "For comparison, the crystal was relaxed again and calculated wholly in PBEsol, with a U of 2.8 eV on Cr. Its volume there is 0.7% smaller. Its gap on the k-mesh is then 0.47 eV. That gives a mean electronic permittivity of 6.77 and a static one of 21.3, with the lowest vibration at 79 cm⁻¹. That relaxation, and any run in PBEsol with phonons or Berry phases, count in this record's times, but not in its values."]}, "run_times": {"this_property": ["r²SCAN+U finite-difference Γ-point phonons with their ground state (10 atoms, 192 k-points, spin-polarised): 2.7 min on 16 vCPUs (Intel Xeon).", "r²SCAN+U single point with Berry-phase polarisation, 19 runs (10 atoms, 7×7×7 k-mesh, spin-polarised): 6 to 47 s each on 16 vCPUs, summing to 6.9 min.", "HSE06 single point (10 atoms, 4×4×4 k-mesh, spin-polarised): 13 s on 16 vCPUs (AMD EPYC).", "HSE06 DFPT permittivity and Born charges with their ground state (10 atoms, 4×4×4 k-mesh, further k-points of its own for the field's response, spin-polarised): 3.4 min on 32 vCPUs (Intel Xeon).", "PBEsol+U single point, 9 runs (10 atoms, spin-polarised): from 6 s (48 k-points, light settings) to 24 s (384 k-points) on 4 vCPUs (Intel Xeon), summing to 1.7 min.", "PBEsol+U relaxation (10 atoms, 5×5×5 k-mesh, spin-polarised, 5 steps): 10 s on 16 vCPUs (Intel Xeon).", "PBEsol+U search for the lowest filling of the orbitals (10 atoms, 3×3×3 k-mesh, spin-polarised, light settings): 6 s on 4 vCPUs (Intel Xeon).", "PBEsol+U single point with band energies, 2 runs (10 atoms, 300 k-points, spin-polarised): 9 s (bands at 291 k-points) and 12 s (bands at 43 k-points) on 16 vCPUs.", "PBEsol+U single point with band energies (10 atoms, 300 k-points, bands at 38 k-points, spin-polarised): 23 s on 4 vCPUs (Intel Xeon).", "PBEsol+U DFPT Γ-point phonons, permittivity and Born charges with their ground state (10 atoms, 300 k-points, further k-points of its own for the field's response, spin-polarised): 2.0 min on 16 vCPUs (Intel Xeon).", "Together these used 5.3 vCPU-hours."]}}